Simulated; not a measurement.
{"formula": "Be2SiO4", "space_group": "R-3", "property": "refractive index and optical absorption", "method": {"name": "r²SCAN by independent particles, moved to HSE06's gap, without excitons, local fields, phonons or spin–orbit coupling", "program": "dft", "known_error": "In our tests on 54 crystals with direct gaps over 1.2 eV, it missed the refractive index measured below the gap by 3% on average, while Abbe numbers were about a quarter too high, and absorption near the edge was often only half the measured."}, "notes": ["The onsets share the error of HSE06's gap. In our tests on 19 crystals other than halides to which it gave over 6 eV, HSE06 missed the measured gap, mostly an edge of absorption, by 0.65 eV on average, and was usually too narrow.", "The remaining notes are on the crystal's structure and ground state.", "The gap in r²SCAN is typically 20 to 30% too narrow, by our tests."], "structure": {"cell": {"a": 12.465, "c": 8.241}, "sites": [["Be", "18f", 0.0156, 0.21, 0.4156], ["Be", "18f", 0.0174, 0.2117, 0.0844], ["Si", "18f", 0.0159, 0.2115, 0.7499], ["O", "18f", 0, 0.6671, 0.5834], ["O", "18f", 0.0868, 0.2089, 0.5847], ["O", "18f", 0.0881, 0.2095, 0.2498], ["O", "18f", 0.0877, 0.2098, 0.9152]], "relaxed_in": "r²SCAN", "starting_structure": "a measured one from the Crystallography Open Database"}, "values": {"refractive_index_at_long_wavelengths": 1.62, "electronic_permittivity": 2.63, "refractive_index_at_589_nm": 1.63, "refractive_index_at_589_nm_by_polarisation": {"across c": 1.63, "along c": 1.64}, "birefringence_at_long_wavelengths": 0.009, "birefringence_at_589_nm": 0.009, "abbe_number": 98, "onset_of_direct_absorption_at_1_per_μm_eV": 8.21, "onset_above_band_gap_eV": 0.32, "onset_of_direct_absorption_at_10_per_μm_eV": 9.39, "direct_absorption_at_589_nm_per_μm": 0, "efficiency_of_an_ideal_solar_cell_0.5_μm_thick_by_direct_absorption_percent": 0.0}, "measured": ["The measured refractive index is 1.669, for light polarised along c, by grain immersion in white light, on grains of a natural crystal (Swanson et al., NBS Circular 539, 1959).", "The measured refractive index is 1.653, for light polarised in the basal plane, by grain immersion in white light, on grains of a natural crystal (Swanson et al., NBS Circular 539, 1959).", "An index that is measured with visible or near-infrared light lies above its long-wavelength limit, and the more so the nearer the light is to the gap.", "Measured: refractive index 1.66 (phenakite, at 589 nm, mean index).", "Measured: refractive index 1.654 (at 589 nm, in the basal plane).", "Measured: refractive index 1.67 (at 589 nm, along c).", "Measured: refractive index 1.654 (phenacite, at 589 nm, single listed index).", "Measured: refractive index 1.65 (phenakite, at 589 nm, in the basal plane).", "Measured: refractive index 1.67 (phenacite, single crystal, at 589 nm, along c).", "Measured: size of the birefringence 0.016 (phenakite, single crystal, at 589 nm)."], "ground_state": {"method": "r²SCAN", "program": "dft", "energy_above_hull_meV_per_atom": 0, "magnetic_order": "none"}, "notes_on_the_results": {"notes": ["Every transition is moved up by 1.21 eV, which makes the least direct gap 7.95 eV, as in HSE06. The band gap in HSE06 is 7.89 eV, and without phonons nothing is absorbed between the two.", "The transition across r²SCAN's least direct gap, at Γ, is forbidden or nearly so: its Kane energy 2|p|²/m is under 0.01 eV. The first transition at that point whose mean Kane energy is 1 eV or more lies 0.16 eV higher.", "Some polarisation reaches 1 per μm at 8.12 eV, and at 8.91 eV all of them do, a spread of 0.79 eV. By axis, it is first reached at 8.91 eV across c and 8.12 eV along c.", "Up to 15 eV, the mean ε₂, smoothed, has a peak of 3.8 at 13.7 eV."]}, "run_times": {"this_property": ["HSE06 single point with band energies (42 atoms, 3×3×3 k-mesh, bands at 4 k-points): 33 s on 16 vCPUs (AMD EPYC).", "r²SCAN single point with independent-particle optics, 2 runs (42 atoms, 54 k-points): 11 s (1 k-point for the optics, 75 empty bands) and 5.4 min (106 empty bands) on 16 vCPUs (AMD EPYC).", "Together these used 98 vCPU-minutes."]}}